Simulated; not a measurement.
{"formula": "Cs2Mn(SO4)F3", "space_group": "P2_1/c", "property": "relaxed structure and formation energy", "method": {"name": "r²SCAN+U (U = 1.7 eV on Mn)", "program": "dft", "known_error": "On oxides and halides with a U in our tests, it missed measured formation enthalpies by 0.03 eV per atom and volumes by 1% on average. Its competing phases and elements may have used any of our builds. Put on one zero, their energies agreed within 0.13 meV per atom in nine of ten, but about one magnetic run in fifty ended in another state."}, "notes": ["A learned potential took the relaxation's first steps, and DFT finished it. No distortion of lower symmetry was looked for, except any that an order of spins or orbitals brings, so the crystal may be unstable against one.", "The hull is built from a list of measured and predicted phases of these elements, in the same method. Most of those were relaxed by a learned potential and then loosely by DFT, which in a few left the potential's cell as it was.", "The energies of the metals with a U, and of O₂, F₂ and Cl₂, each have a shift that is fitted to measured formation enthalpies.", "In our tests on fluorides of Cr and Co, the method favoured the metal's higher valence by about 0.2 eV per metal atom, which bears on the energy above the hull.", "A label such as Cs1 counts that element's sites, in the structure's order.", "The formation energy is relative to bcc Cs, Mn's fitted energy, orthorhombic S₈, O₂'s fitted energy and F₂'s fitted energy.", "Our list of phases has no other structure of this formula, so none was compared.", "In our tests on oxides, the gap in r²SCAN with a U missed measured ones by 0.5 eV on average, and was about as often too wide as too narrow.", "r²SCAN+U can choose the wrong magnetic order, or give one to a crystal that really has none."], "caution": "Some of these results are doubtful; see the notes after them.", "values": {"formation_energy_eV_per_atom": -2.425, "energy_above_hull_meV_per_atom": 0, "band_gap_eV": 2.04, "gap_is_direct": false, "least_direct_gap_eV": 2.06, "density_g_per_cm3": 3.94, "volume_Å3_per_atom": 18.15, "magnetic_order": "antiferromagnetic", "kind_of_order_is_decided_in_this_method": true, "net_moment_μB_per_formula_unit": 0.0, "dimensions_of_bonding": 3, "is_polar": false, "nearest_neighbours_Å": {"S–O": 1.46, "Mn–F": 1.83, "Cs–F": 2.97}, "neighbours": {"Cs1": "4 F at 2.97 to 3.25 Å and 6 O at 3.03 to 3.72 Å [1 more O at 4.19 Å]", "Cs2": "4 F at 3.03 to 3.24 Å and 5 O at 3.06 to 3.44 Å [1 more F at 3.77 Å]", "Mn1": "4 F (2 at 1.83 and 2 at 1.92 Å) and 2 O at 2.17 Å [MnF₄O₂ octahedron]", "Mn2": "4 F (2 at 1.83 and 2 at 2.16 Å) and 2 O at 1.96 Å [MnF₄O₂ octahedron, uneven bonds]", "S": "4 O (2 at 1.46, 1 at 1.49 and 1 at 1.53 Å)", "O1": "1 S at 1.49 Å, 1 Mn at 2.17 Å (S–O–Mn 133°) and 2 Cs at 3.19 and 3.44 Å", "O2 and O3": "1 S at 1.46 Å and 3 Cs at 3.03 to 3.33 Å", "O4": "1 S at 1.53 Å, 1 Mn at 1.96 Å (S–O–Mn 133°) and 2 Cs at 3.18 and 3.64 Å", "F1 and F3": "1 Mn at 1.83 Å and 3 Cs at 2.97 to 3.25 Å", "F2": "2 Mn at 1.92 and 2.16 Å (131° apart) and 2 Cs at 3.07 and 3.10 Å"}, "shortest_distances_of_other_pairs_Å": {"Mn–Mn": 3.71, "Cs–S": 3.82, "Cs–Mn": 3.97}, "lowest_mixture_of_other_formulas": [{"formula": "Cs2Mn2(SO4)3", "space_group": "P2_13", "share_of_atoms": 0.432, "formation_energy_eV_per_atom": -1.973, "structure_is_by_analogy": true}, {"formula": "Cs2MnF6", "space_group": "Fm-3m", "share_of_atoms": 0.409, "formation_energy_eV_per_atom": -2.954, "structure_is_from": "the Materials Project"}, {"formula": "Cs2SO4", "space_group": "Pnma", "share_of_atoms": 0.159, "formation_energy_eV_per_atom": -2.128, "structure_is_from": "the Materials Project"}], "energy_above_that_mixture_meV_per_atom": -26}, "measured": ["Measured at an unlisted temperature: a = 7.365 Å, b = 11.611 Å, c = 9.210 Å and β = 92.30° (Klein and Massa, Zeitschrift für anorganische und allgemeine Chemie 628, 1168, 2002; COD 1536692). The relaxed volume is 1.4% larger. In the measured cell, the relaxed fractional coordinates put every atom within 0.04 Å of its measured place.", "Measured: volume 17.89 Å³/atom (diffraction)."], "structure": {"cell": {"a": 7.427, "b": 11.654, "c": 9.235, "beta": 92.79}, "sites": [["Cs", "4e", 0.2061, 0.1859, 0.3282], ["Cs", "4e", 0.286, 0.6879, 0.8208], ["Mn", "2a", 0, 0, 0], ["Mn", "2b", 0.5, 0, 0], ["S", "4e", 0.2519, 0.0023, 0.7066], ["O", "4e", 0.1048, 0.0492, 0.7936], ["O", "4e", 0.1856, 0.5924, 0.1149], ["O", "4e", 0.3303, 0.0954, 0.6244], ["O", "4e", 0.3965, 0.5491, 0.3102], ["F", "4e", 0.0254, 0.6529, 0.4627], ["F", "4e", 0.2378, 0.0042, 0.0906], ["F", "4e", 0.482, 0.1519, 0.9517]], "relaxed_in": "r²SCAN+U (U = 1.7 eV on Mn)", "before_relaxation": {"source": "a measured one from the Crystallography Open Database", "space_group": "P2_1/c", "cell": {"a": 7.365, "b": 11.611, "c": 9.21, "beta": 92.3}, "sites": [["Cs", "4e", 0.2098, 0.1844, 0.3291], ["Cs", "4e", 0.2841, 0.6872, 0.8231], ["Mn", "2a", 0, 0, 0], ["Mn", "2b", 0.5, 0, 0], ["S", "4e", 0.2531, 0.0019, 0.7064], ["O", "4e", 0.1045, 0.0473, 0.7936], ["O", "4e", 0.188, 0.5926, 0.1165], ["O", "4e", 0.3291, 0.0951, 0.6234], ["O", "4e", 0.3992, 0.5473, 0.3089], ["F", "4e", 0.022, 0.6528, 0.4632], ["F", "4e", 0.2387, 0.0025, 0.0888], ["F", "4e", 0.4815, 0.1514, 0.9552]]}}, "notes_on_the_results": {"notes": ["Through its 2 O and 4 F, each Mn shares corners with 2 Mn (Mn–F–Mn 131°) and 2 S. Through its 4 O, S shares corners with 2 Mn. That count leaves out Cs.", "The relaxed crystal is itself among the listed phases, one from the Materials Project, and the Materials Project or the COD lists a sample in its space group.", "Occupations of the d shells' natural orbitals, out of 1 for each spin, with U = 1.7 eV on Mn: Mn1, majority 1.00, 0.99 × 3, 0.35 and minority 0.22, 0.13, 0.09, 0.07, 0.05; Mn2, majority 1.00, 0.99 × 2, 0.98, 0.39 and minority 0.22, 0.12, 0.09, 0.07, 0.05.", "The electrons with a U may settle in several states, and this is the lowest that a search found in this cell.", "The band gap is indirect, from the zone-boundary point k = (0.5, 0.5, 0) to the zone-boundary point k = (0, 0.5, 0.5). The least direct gap lies at the zone-boundary point k = (0.5, 0.5, 0). Here k is in the reciprocal axes of the conventional cell."]}, "run_times": {"relaxation_and_ground_state": ["The learned potential PET-OMat, first guess at the structure, which DFT may not use (44 atoms): 13 s on 4 vCPUs (AMD EPYC).", "r²SCAN+U single point, 23 runs (spin-polarised): from 13 s (44 atoms, 8 k-points, light settings) to 54 s (88 atoms, 8 k-points, light settings) on 16 vCPUs, summing to 9.7 min.", "r²SCAN+U search for the lowest filling of the orbitals (44 atoms, 4 k-points, spin-polarised, light settings): 2.0 min on 4 vCPUs (AMD EPYC).", "r²SCAN+U search for the lowest filling of the orbitals (44 atoms, 4 k-points, spin-polarised, light settings): 19 s on 16 vCPUs (AMD EPYC).", "r²SCAN+U relaxation, 3 runs (44 atoms, 12 k-points, spin-polarised): from 43 s to 53 s (both of those: 6 steps) on 16 vCPUs (AMD EPYC), summing to 2.4 min.", "r²SCAN+U single point with band energies, 2 runs (44 atoms, 48 k-points, spin-polarised): 1.7 min (bands at 69 k-points) and 2.2 min (bands at 83 k-points) on 16 vCPUs (AMD EPYC).", "Together these used 4.5 vCPU-hours."]}}